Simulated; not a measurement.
{"formula": "C9H7NO4", "space_group": "P2_1", "property": "orbital make-up of the electronic states", "method": {"name": "r²SCAN+rVV10, with Löwdin's projections of the states", "program": "our DFT code", "known_error": "In our tests on 61 crystals, our DFT code and VASP agreed within 0.05 eV on a centre and 1 point on a share nine times in ten, but another choice of orbitals often changes a share by 10 to 60% of itself, and typically moves a centre by 0.1 eV, or by 0.3 for an early metal's d and 0.7 for a metal's p."}, "notes": ["Our DFT code projects the states on free atoms' orbitals, made orthogonal by Löwdin's method, and our own script averages over energy, so counts and shares are approximate.", "A shell's centre is the mean energy of the middle 80% of its filled states, over all its element's atoms, and its marks are the means around their 10% and 90% points. Its count includes its share of the bonds, so a formally empty shell has one too.", "What a shell has below the lowest energy that is counted, as in the 2s bands of N, O and F, is left out, so its count can be short.", "Energies are from the valence-band top, and states are counted down to −12 eV. A shell may have gaps between its marks, so its centre is a mean and needn't be a level. Weight in a distant band can pull a mark far out, and the centre too.", "The shares of the highest filled and the lowest empty state are means over any states that are degenerate with them. Those within 0.3 eV can differ, since a flatter band nearby can outweigh that state.", "The rest of the states lies in shells that aren't named, such as most elements' outer s, or in no orbital, as between the atoms.", "The remaining notes are on the crystal's structure and ground state.", "In a crystal of molecules, the gap in r²SCAN+rVV10 was typically 35 to 45% narrower than by G₀W₀ in our tests."], "structure": {"cell": {"a": 3.594, "b": 6.957, "c": 15.847, "beta": 98.82}, "sites": [["C", "2a", 0.0332, 0, 0.2844], ["C", "2a", 0.0502, 0.1259, 0.1431], ["C", "2a", 0.1137, 0.148, 0.2314], ["C", "2a", 0.0926, 0.4537, 0.8919], ["C", "2a", 0.1123, 0.3242, 0.7486], ["C", "2a", 0.1725, 0.3069, 0.8382], ["C", "2a", 0.1729, 0.1678, 0.6911], ["C", "2a", 0.2727, 0.1953, 0.6138], ["C", "2a", 0.3519, 0.0371, 0.5589], ["H", "2a", 0.097, 0.0174, 0.3531], ["H", "2a", 0.1145, 0.2411, 0.1018], ["H", "2a", 0.142, 0.022, 0.7128], ["H", "2a", 0.2357, 0.28, 0.2595], ["H", "2a", 0.1509, 0.4336, 0.9602], ["H", "2a", 0.3244, 0.3367, 0.5895], ["H", "2a", 0.3883, 0.7627, 0.5489], ["O", "2a", 0.2829, 0.0988, 0.9525], ["O", "2a", 0.2961, 0.8625, 0.5867], ["O", "2a", 0.4754, 0.5283, 0.1604], ["O", "2a", 0.4743, 0.065, 0.491], ["N", "2a", 0.3361, 0.1327, 0.8794]], "relaxed_in": "r²SCAN+rVV10", "starting_structure": "a measured one from the Crystallography Open Database"}, "values": {"filled_shells": {"C 2p": {"electrons_per_atom": 2.7, "centre_eV": -4.54, "lower_mark_eV": -9.1, "upper_mark_eV": -0.8}, "H 1s": {"electrons_per_atom": 0.6, "centre_eV": -5.61, "lower_mark_eV": -9.7, "upper_mark_eV": -3.0}, "O 2p": {"electrons_per_atom": 4.5, "centre_eV": -3.67, "lower_mark_eV": -8.3, "upper_mark_eV": -1.1}, "N 2p": {"electrons_per_atom": 1.9, "centre_eV": -7.67, "lower_mark_eV": -8.5, "upper_mark_eV": -6.3}}, "shares_within_0.3_eV_of_the_valence_band_top_percent": {"C 2p": 92, "O 2p": 7, "the rest": 1}, "shares_within_0.3_eV_of_the_conduction_band_bottom_percent": {"O 2p": 39, "C 2p": 36, "N 2p": 22, "the rest": 3}, "shares_of_the_highest_filled_state_percent": {"C 2p": 93, "O 2p": 6, "the rest": 1}, "shares_of_the_lowest_empty_state_percent": {"O 2p": 40, "C 2p": 36, "N 2p": 22, "the rest": 2}}, "ground_state": {"method": "r²SCAN+rVV10", "program": "our DFT code", "energy_above_hull_meV_per_atom": 378, "magnetic_order": "none"}, "notes_on_the_results": {"notes": ["The remaining notes are on the crystal's structure and ground state.", "Its volume ends 6% smaller than in the measured structure from which it began. The calculation leaves out thermal and zero-point expansion."]}, "run_times": {"this_property": ["Our DFT code, r²SCAN+rVV10 single point with density of states (42 atoms, 84 k-points, 512-point k-mesh for the density of states): 2.0 min on 16 vCPUs (AMD EPYC)."]}}